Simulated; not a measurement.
{"material": "amorphous SiO₂/largely crystalline HfO₂ with an oxide layer of 75% Pm and 25% Ce", "family": "dipole layers between amorphous silica and largely crystalline hafnia", "design": {"dopant": "Ce", "codopant": "Pm", "share": 75}, "added_cations_1e14_per_cm2": {"Ce": 1.81, "Pm": 5.44}, "method": "Learned potentials made this structure. NEP89 quenched the two films, and PET-MAD relaxed them, and then, with every mass set to 25 u, melted the middle of the stack at 5000 K, held it at 3200 K for 4.5 ps, cooled it to 1400 K in 9 ps and then to 100 K, and relaxed it. r²SCAN in our DFT code at 500 eV (PAW, Γ point, dipole correction) then relaxed it for up to 12 steps, towards 0.12 eV/Å. Atoms tagged 0 stayed where the potentials put them, and those tagged 2 moved as one body. The undoped stacks' and crystalline oxides' values were calculated beforehand in our DFT code, with the same PAW files. A threshold shift is the vacuum step of a blank, which is the same stack with a layer of HfO₂, less this stack's. The learned potential is poor for open 4f shells, so it melted La in place of Pm, and only the DFT relaxation tells the two apart. There Pm is trivalent, with its 4f electrons held in the core, so their levels are left out of the gap.", "check_against_measurements": "This method missed its check: for six elements, differences between mean shifts were 0.32 V off, where 0.25 was allowed and predicting no change gives 0.44. That supports a large change's direction, and not its size. The other quantities are unchecked. No measured shift was compared for Ce. No measured shift was compared for Pm.", "limits": "There is no silicon channel, gate metal or fixed charge, and the layer was put at the interface by hand. The potentials have no explicit long-range electrostatics. PET-MAD's energies favour large dipoles more than r²SCAN's do, so it probably exaggerates differences between layers. The slab's free faces can set its gap. The melt's height is fixed by an assumed volume for each oxide, which the added thickness mostly repeats.", "note": "This is one small glass. Its step scatters from glass to glass by 0.6 to 1.2 V, depending on the layer, so only the mean of many is a prediction. A state's shares are as our DFT code divides it among the atoms, and another division would give other shares.", "caution": "Some of these results are doubtful; see the notes after them.", "zero_of_the_shifts": "The blank only adds HfO₂ to HfO₂, which should shift nothing, yet its vacuum step lies 0.26 ± 0.05 V from that of the stack with no layer, for an unknown cause. So the zero of these shifts is unsure by about that much, and those from the blank were mostly more negative than the measured ones.", "threshold_shift_of_all_cells_V": {"mean": -0.546, "standard_error": 0.064, "cells": 127, "mean_from_the_stack_with_no_layer": -0.279}, "r2SCAN": {"vacuum_step_hafnia_less_silica_eV": -0.513, "slab_gap_eV": 1.738, "highest_filled_state_shares": {"Si": 0.0, "O": 0.95, "Hf": 0.05, "Ce": 0.0, "Pm": 0.0}, "lowest_empty_state_shares": {"Si": 0.0, "O": 0.04, "Hf": 0.0, "Ce": 0.95, "Pm": 0.0}, "threshold_shift_V": -1.404, "largest_force_left_eV_per_angstrom": 0.101, "dopants": {"Ce": {"effective_coordination_number": 4.52, "oxygen_bond_angstrom": 2.212, "share_of_its_oxygens_on_Si": 0.22, "share_of_its_oxygens_on_Hf": 0.33}, "Pm": {"effective_coordination_number": 5.26, "oxygen_bond_angstrom": 2.406, "share_of_its_oxygens_on_Si": 0.38, "share_of_its_oxygens_on_Hf": 0.59}}, "Si_O_Si_bridges": 43, "oxygens_on_one_Si": 10, "O_O_bonds": 0}, "structure_from_the_learned_potentials": {"cell_angstrom": [10.5, 10.5, 29.0], "elements": "Si Si O O Si O Si O O O O O Si O O O Si O O O O Si O O Si O O O O O Si O O O O O O Si O O Si O O O Si O O O O O O Si O Si O O O Si O Si Si O Si Si Si Si Si O Si O Si O O O O Hf O Hf O O Hf O O Hf Hf Hf O Hf Hf O Hf O O O O O O O O Hf Hf O O O Hf Hf O Hf O O O O O Hf O O Hf Hf O O O Hf O O O O O Hf O O O Hf Hf O O O O Hf Hf Hf O O O O O Ce O O Pm Pm Pm Pm Pm Pm O O O O O O O O O Ce O", "tags": "111011001010100101001111001110011000111011100111001000000111101000000110222122221111121121111222212122212212221121122211112111211122212211212121111111111111111111111", "positions_angstrom": [[9.774, 8.201, 11.231], [8.5, 3.973, 12.838], [9.521, 7.402, 9.868], [8.092, 8.083, 7.564], [0.163, 2.768, 8.908], [9.71, 9.803, 10.9], [3.524, 4.917, 7.59], [3.116, 3.634, 6.645], [1.603, 10.002, 9.809], [4.098, 6.416, 5.098], [3.184, 4.642, 9.146], [0.769, 2.7, 5.669], [7.156, 7.286, 15.162], [2.774, 8.664, 6.068], [2.64, 6.227, 7.231], [7.676, 1.33, 9.498], [5.498, 5.743, 5.73], [10.2, 4.137, 9.713], [1.29, 6.825, 5.142], [4.812, 10.078, 5.662], [3.749, 8.431, 10.066], [3.485, 4.781, 10.73], [4.669, 5.952, 10.866], [3.815, 0.56, 10.625], [6.309, 0.128, 5.856], [5.06, 5.32, 7.237], [6.475, 7.493, 13.71], [3.726, 7.605, 12.602], [2.424, 5.08, 11.882], [6.863, 2.955, 7.299], [2.055, 2.389, 6.625], [5.171, 2.096, 9.032], [4.277, 0.42, 13.799], [10.346, 6.828, 7.483], [1.585, 2.335, 8.183], [8.13, 5.674, 8.577], [4.063, 3.287, 11.143], [7.496, 2.258, 10.816], [6.059, 1.774, 11.462], [6.619, 6.899, 5.674], [0.542, 0.26, 10.789], [0.018, 1.611, 10.032], [8.509, 7.987, 12.238], [3.594, 10.123, 8.097], [2.75, 7.057, 5.837], [8.846, 5.082, 11.602], [7.426, 3.709, 10.072], [5.994, 8.284, 11.337], [6.418, 1.572, 5.097], [9.166, 7.465, 5.242], [1.051, 0.357, 12.311], [3.431, 10.082, 6.491], [10.021, 4.987, 5.732], [7.791, 7.989, 5.957], [2.642, 0.963, 6.127], [6.151, 4.342, 5.123], [6.517, 0.387, 7.441], [4.516, 7.568, 11.216], [2.703, 5.433, 14.91], [3.202, 9.888, 9.631], [4.683, 1.922, 10.562], [9.66, 3.036, 7.652], [8.675, 4.749, 9.941], [9.029, 7.041, 8.403], [10.364, 6.546, 5.872], [6.956, 3.012, 5.666], [6.589, 1.735, 8.327], [8.534, 3.008, 5.27], [9.867, 3.431, 6.077], [1.376, 3.042, 16.318], [7.012, 8.562, 12.572], [7.341, 9.453, 5.404], [5.943, 7.487, 23.897], [8.335, 9.236, 21.89], [3.135, 0.486, 23.844], [7.137, 4.989, 16.99], [5.614, 2.237, 22.086], [9.752, 0.483, 22.375], [5.942, 0.488, 23.897], [3.086, 9.238, 21.888], [2.094, 4.895, 16.781], [6.748, 1.697, 18.944], [9.65, 2.246, 17.969], [3.007, 9.33, 19.691], [10.086, 9.297, 19.523], [7.086, 9.236, 23.474], [5.309, 4.159, 17.19], [8.495, 2.388, 19.646], [4.501, 7.487, 22.37], [3.488, 2.141, 18.184], [4.339, 7.983, 16.953], [1.377, 10.456, 19.598], [3.416, 6.335, 17.692], [5.614, 5.736, 22.085], [3.085, 2.238, 21.888], [0.693, 0.484, 23.9], [3.085, 5.74, 21.888], [3.824, 8.405, 15.151], [8.383, 3.988, 23.849], [2.97, 6.051, 19.728], [1.838, 5.734, 23.475], [5.942, 3.988, 23.899], [0.363, 9.236, 22.087], [7.987, 8.584, 15.688], [7.088, 5.736, 23.476], [1.838, 2.235, 23.475], [7.968, 3.462, 16.16], [7.087, 2.236, 23.476], [0.693, 3.985, 23.903], [3.134, 3.987, 23.843], [8.043, 9.621, 19.198], [4.377, 7.645, 20.175], [8.335, 2.238, 21.891], [5.194, 3.039, 18.782], [5.602, 0.948, 16.162], [3.135, 7.487, 23.846], [9.75, 7.484, 22.376], [4.502, 3.988, 22.371], [6.9, 7.095, 20.062], [8.535, 6.292, 17.834], [9.588, 4.019, 20.268], [8.394, 5.887, 19.809], [0.363, 5.735, 22.088], [6.979, 4.079, 13.376], [10.11, 8.908, 17.606], [9.674, 7.451, 20.266], [0.362, 2.235, 22.09], [6.286, 8.923, 19.872], [8.28, 6.132, 15.287], [3.269, 9.416, 17.732], [0.694, 7.485, 23.9], [1.839, 9.234, 23.474], [9.751, 3.984, 22.376], [1.902, 0.226, 15.087], [8.384, 7.487, 23.85], [8.384, 0.485, 23.848], [4.662, 10.465, 20.212], [9.732, 7.35, 16.422], [4.502, 0.488, 22.372], [9.818, 2.785, 15.98], [5.613, 9.238, 22.084], [9.627, 0.772, 20.272], [8.335, 5.739, 21.89], [0.162, 7.987, 14.748], [0.577, 7.796, 12.035], [3.468, 1.414, 15.939], [7.278, 4.251, 18.978], [8.49, 2.412, 12.087], [1.49, 2.325, 19.511], [6.308, 1.693, 14.054], [9.851, 9.962, 13.854], [7.508, 0.042, 17.146], [0.853, 5.927, 13.468], [4.638, 5.134, 13.834], [4.419, 3.018, 14.606], [1.804, 7.633, 19.72], [9.72, 3.919, 13.918], [4.356, 4.181, 20.181], [1.836, 4.605, 18.849], [0.398, 5.706, 16.374], [5.954, 6.62, 16.065], [5.911, 8.853, 17.896], [7.287, 10.027, 13.159], [2.866, 9.493, 13.612], [9.124, 1.078, 15.312]]}, "structure_after_r2SCAN": {"cell_angstrom": [10.5, 10.5, 29.0], "elements": "Si Si O O Si O Si O O O O O Si O O O Si O O O O Si O O Si O O O O O Si O O O O O O Si O O Si O O O Si O O O O O O Si O Si O O O Si O Si Si O Si Si Si Si Si O Si O Si O O O O Hf O Hf O O Hf O O Hf Hf Hf O Hf Hf O Hf O O O O O O O O Hf Hf O O O Hf Hf O Hf O O O O O Hf O O Hf Hf O O O Hf O O O O O Hf O O O Hf Hf O O O O Hf Hf Hf O O O O O Ce O O Pm Pm Pm Pm Pm Pm O O O O O O O O O Ce O", "tags": "111011001010100101001111001110011000111011100111001000000111101000000110222122221111121121111222212122212212221121122211112111211122212211212121111111111111111111111", "positions_angstrom": [[9.743, 8.244, 11.207], [8.439, 4.184, 12.786], [9.471, 7.447, 9.852], [8.092, 8.083, 7.564], [0.167, 2.807, 8.902], [9.678, 9.841, 10.845], [3.524, 4.917, 7.59], [3.116, 3.634, 6.645], [1.585, 10.07, 9.815], [4.098, 6.416, 5.098], [3.176, 4.719, 9.155], [0.769, 2.7, 5.669], [7.112, 7.65, 15.041], [2.774, 8.664, 6.068], [2.64, 6.227, 7.231], [7.65, 1.345, 9.525], [5.498, 5.743, 5.73], [10.21, 4.184, 9.691], [1.29, 6.825, 5.142], [4.812, 10.078, 5.662], [3.658, 8.415, 10.02], [3.454, 4.836, 10.753], [4.664, 6.004, 10.934], [3.822, 0.55, 10.615], [6.309, 0.128, 5.856], [5.06, 5.32, 7.237], [6.374, 7.795, 13.612], [3.737, 7.768, 12.59], [2.444, 5.188, 11.936], [6.863, 2.955, 7.299], [2.055, 2.389, 6.625], [5.148, 2.092, 8.998], [4.165, 0.828, 13.614], [10.346, 6.828, 7.483], [1.585, 2.335, 8.183], [8.13, 5.674, 8.577], [3.94, 3.29, 11.072], [7.475, 2.322, 10.814], [6.012, 1.896, 11.429], [6.619, 6.899, 5.674], [0.484, 0.311, 10.755], [-0.033, 1.663, 10.017], [8.46, 8.126, 12.204], [3.594, 10.123, 8.097], [2.75, 7.057, 5.837], [8.784, 5.216, 11.513], [7.43, 3.734, 10.02], [5.954, 8.421, 11.202], [6.418, 1.572, 5.097], [9.166, 7.465, 5.242], [0.92, 0.462, 12.292], [3.431, 10.082, 6.491], [10.021, 4.987, 5.732], [7.791, 7.989, 5.957], [2.642, 0.963, 6.127], [6.151, 4.342, 5.123], [6.517, 0.387, 7.441], [4.49, 7.654, 11.191], [2.712, 5.882, 14.801], [3.174, 9.901, 9.621], [4.636, 1.953, 10.526], [9.66, 3.036, 7.652], [8.671, 4.778, 9.907], [9.029, 7.041, 8.403], [10.364, 6.546, 5.872], [6.956, 3.012, 5.666], [6.589, 1.735, 8.327], [8.534, 3.008, 5.27], [9.867, 3.431, 6.077], [1.376, 3.458, 16.022], [6.967, 8.778, 12.431], [7.341, 9.453, 5.404], [5.839, 8.019, 23.656], [8.231, 9.768, 21.649], [3.031, 1.018, 23.603], [7.113, 5.341, 16.823], [5.51, 2.769, 21.845], [9.648, 1.015, 22.134], [5.838, 1.019, 23.656], [2.982, 9.77, 21.646], [2.062, 5.285, 16.635], [6.737, 2.162, 18.646], [9.775, 2.72, 17.836], [2.942, 9.847, 19.459], [10.051, 9.795, 19.281], [6.982, 9.768, 23.233], [5.278, 4.512, 16.98], [8.447, 2.886, 19.414], [4.397, 8.019, 22.129], [3.344, 2.66, 17.99], [4.334, 8.408, 16.826], [1.324, 10.986, 19.331], [3.366, 6.754, 17.508], [5.51, 6.268, 21.844], [2.981, 2.77, 21.647], [0.589, 1.015, 23.659], [2.981, 6.272, 21.647], [3.934, 8.86, 15.019], [8.279, 4.519, 23.608], [2.866, 6.55, 19.515], [1.734, 6.266, 23.234], [5.838, 4.52, 23.658], [0.259, 9.767, 21.846], [7.938, 8.983, 15.509], [6.984, 6.268, 23.234], [1.734, 2.766, 23.234], [8.029, 3.828, 16.063], [6.983, 2.767, 23.234], [0.589, 4.516, 23.662], [3.03, 4.518, 23.602], [8.02, 10.133, 18.953], [4.304, 8.167, 19.94], [8.231, 2.77, 21.65], [5.092, 3.449, 18.6], [5.57, 1.362, 15.955], [3.031, 8.019, 23.605], [9.646, 8.016, 22.134], [4.398, 4.519, 22.13], [6.841, 7.623, 19.813], [8.508, 6.712, 17.614], [9.528, 4.526, 20.037], [8.327, 6.394, 19.585], [0.259, 6.266, 21.847], [6.923, 4.313, 13.321], [10.094, 9.317, 17.387], [9.591, 7.968, 20.035], [0.258, 2.767, 21.849], [6.271, 9.458, 19.681], [8.246, 6.504, 15.1], [3.216, 9.842, 17.511], [0.59, 8.016, 23.659], [1.735, 9.765, 23.233], [9.647, 4.516, 22.135], [1.862, 0.568, 14.971], [8.28, 8.019, 23.609], [8.28, 1.017, 23.607], [4.579, 11.029, 19.97], [9.712, 7.752, 16.232], [4.398, 1.02, 22.131], [9.822, 3.08, 15.809], [5.509, 9.769, 21.843], [9.582, 1.287, 20.052], [8.231, 6.27, 21.649], [0.114, 8.368, 14.539], [0.566, 7.783, 11.924], [3.378, 1.845, 15.753], [7.217, 4.721, 18.808], [8.418, 2.566, 12.118], [1.333, 2.804, 19.336], [6.134, 2.036, 13.887], [9.619, 10.243, 13.725], [7.411, 0.459, 16.93], [0.844, 6.146, 13.481], [4.573, 5.528, 13.701], [4.345, 3.398, 14.416], [1.725, 8.152, 19.492], [9.707, 4.21, 13.814], [4.296, 4.682, 19.948], [1.732, 5.072, 18.68], [0.391, 6.11, 16.131], [5.938, 7.018, 15.995], [5.873, 9.375, 17.712], [7.264, 10.276, 12.938], [2.813, 9.805, 13.52], [9.036, 1.363, 15.204]]}, "notes_on_the_results": {"known_limit": "Where our DFT code holds a lanthanide's 4f shell in the core, it uses pslibrary's PAW files with an added f projector. That projector was set by agreement with VASP, so a repeat in VASP isn't wholly independent. "}, "run_times": ["melt and quench of 2 cells with the learned potential PET-MAD, 64 runs (165 atoms): 2,588 to 6,067 s each on 4 vCPUs (AMD EPYC, Intel Xeon).", "r²SCAN relaxation in our DFT code, 128 runs (165 atoms): 529 to 2,604 s each on 16 vCPUs (AMD EPYC, Intel Xeon).", "HSE06 single point in our DFT code, 4 runs (165 atoms): 817 to 1,322 s each on 16 vCPUs (AMD EPYC, Intel Xeon)."]}